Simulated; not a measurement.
{"step": "BH2OC(CF3)(CHC(CF3)(O))* → BHOC(CF3)(CHC(CF3)(O))* + H*", "face": "Ir(211)", "about": "Part of a network of reactions for the thermal atomic layer deposition of Ir on itself. The slab was cut from the crystal at rev-vdW-DF2's lattice (a = 3.859 Å), and is 8.5 Å thick, with its lowest 50% of atoms held. It has (111) terraces three atoms wide, between (100) steps. In rev-vdW-DF2's tests of this slab with Cl, CO and an adatom, a finer k-mesh than the energies' moved an energy of adsorption by up to 0.008 eV (0.4%), a wider cell (where the site was the same) by 0.009 eV (0.5%), and more held layers by 0.02 eV (1.2%), where the percentages are of those energies' mean size.", "method": "Plane-wave PAW DFT in our DFT code. rev-vdW-DF2 made the structures and vibrations, from starts that learned potentials proposed, and r²SCAN+rVV10, optB88-vdW and RPBE are single points on those structures. optB88-vdW is close kin to rev-vdW-DF2, so their agreement shows little, and RPBE has no dispersion, so it binds large fragments too weakly. A star marks what is adsorbed. Each fragment is alone in its cell on a clean face, where a film that grows is crowded and rough. Energies are electronic, with no zero-point energy unless they say so. The slab is Ir120, with its lowest 60 atoms held, in a cell of 1.82 nm² by 27.5 Å, with a dipole correction. Its k-mesh is 2×2 shifted for structures and 2×2 shifted for energies, which are extrapolated from a Gaussian smearing of 0.2 eV. Each energy had a search for lower electronic states. rev-vdW-DF2's also tested for a magnet, and the other methods have spin only where it found one. Wavenumbers are with the slab held still, so by the reduced mass the stretch of a bond to one of its atoms is too low, by up to about half where that atom is much the lighter. Reactants and products are each at their lowest found, and apart, from runs that aren't among those timed here. Free molecules and solids were relaxed in rev-vdW-DF2 too, in cells and meshes of their own, and each method has one cutoff for them and the slab. Atoms count as bonded within 1.22 times the sum of their covalent radii plus 0.1 Å, and hollows of different stacking aren't told apart.", "search": "The learned potential PET-MAD began 18 scans and 40 guesses with the bonds half made, and refined the lowest, which it also tried at 24 other places. Another learned potential climbed from 32 copies of the lowest tops. A second search began from a low pose of BH2OC(CF3)(CHC(CF3)(O))* that DFT had relaxed, and DFT also tried pulling that apart. DFT tried 4 of the lowest paths, and a lower one may exist. Moves between sites and conformers are taken to be faster than the step. One calculator jumped between all these structures, which is the likely cause of any warning on its trajectory's energy.", "known_errors": ["Against 15 barriers of small molecules on Ru, Rh, Ir and NiAl, derived from measurements (three are those of functionals that match molecular beams, one of them RPBE), the mean absolute error was 0.41 eV (46% of the mean size) in rev-vdW-DF2, 0.50 (55%) in r²SCAN+rVV10, 0.35 (39%) in optB88-vdW and 0.16 (18%) in RPBE. On average rev-vdW-DF2 put the 7 from the gas 0.56 eV (77%) too low, the 5 splittings on the surface 0.29 eV (31%) too low and the 3 recombinations 0.28 eV (22%) too high. In rev-vdW-DF2, 29 differences between them of over 0.2 eV (0.87 on average) were 58% off, and 86% had the right sign. So rev-vdW-DF2 missed our pass mark (0.2 eV and 25%, with differences under 50% off and 85% right in sign). RPBE met it. Trends between faces are barely tested. No measured case had a halogen, a precursor or a large ligand, or was on Mo or a silicide.", "A random 162 steps were searched again on PET-MAD alone, about three times as hard and from another seed. In rev-vdW-DF2 its top was over 0.1 eV lower (about 14% of a typical barrier) in 24, and that much higher in 11. Only 10 of the lower ones were converged saddles that lead to the products, and those were at most 0.5 eV lower.", "As a test of the program alone, VASP made r²SCAN+rVV10 single points on the same structures for 1099 steps of smaller fragments without spin. Its barriers differed from our DFT code's by a mean 0.004 eV (0.6% of their mean size), and by at most 0.03."], "outcome": "The top is a saddle that was converged on DFT's forces, with a negative curvature along its mode. DFT relaxations from its two sides gave the structures before and after it. Those could stop at 0.05 eV/Å, so either may be a shelf and no true minimum.", "top_above_the_reactants_eV": {"r²SCAN+rVV10": 0.13, "optB88-vdW": 0.3, "RPBE": 0.86}, "top_above_the_free_molecule_eV": {"rev-vdW-DF2": -2.48, "r²SCAN+rVV10": -3.26, "optB88-vdW": -2.42, "RPBE": -0.28, "range": "2.98 eV, 141% of their mean size (0.84 eV without RPBE)", "signs": "agree"}, "reaction_energy_eV": {"rev-vdW-DF2": -0.74, "r²SCAN+rVV10": -0.88, "optB88-vdW": -0.71, "RPBE": -0.46, "range": "0.42 eV, 60% of their mean size (0.17 eV without RPBE)", "signs": "agree"}, "rates": {"about": "By transition-state theory, at kT/h over the highest in free energy of the top and the two sides, with no tunnelling, diffusion or count of equivalent paths. Where two fragments meet, a constant is per site, and is to be multiplied by both coverages. The adsorbate's atoms vibrate harmonically on a rigid slab, with imaginary modes and those under 50 cm⁻¹ raised to that, which understates the entropy of what is loosely bound.", "°C": [200, 300, 400], "forward": {"rev-vdW-DF2_zero_point_change_to_the_top_eV": -0.07, "rev-vdW-DF2_prefactor_over_the_top_at_300_°C_per_s": "1.5e+12", "log10_rate_constant_per_s": {"rev-vdW-DF2": [10.0, 10.4, 10.7], "r²SCAN+rVV10": [11.4, 11.6, 11.7], "optB88-vdW": [9.6, 10.1, 10.4], "RPBE": [3.7, 5.2, 6.3], "range": [7.7, 6.4, 5.4], "range_without_RPBE": [1.8, 1.5, 1.3]}}, "backward": {"rev-vdW-DF2_zero_point_change_to_the_top_eV": -0.03, "rev-vdW-DF2_prefactor_over_the_top_at_300_°C_per_s": "5.1e+12", "log10_rate_constant_per_s": {"rev-vdW-DF2": [2.3, 4.2, 5.5], "r²SCAN+rVV10": [2.2, 4.1, 5.4], "optB88-vdW": [2.2, 4.1, 5.4], "RPBE": [-1.0, 1.5, 3.2], "range": [3.3, 2.7, 2.3], "range_without_RPBE": [0.1, 0.1, 0.1]}}, "from_the_gas": {"about": "Of an ideal gas that is trapped at every collision, and then either leaves or takes this step, on 15 sites a nm².", "collisions_per_site_and_s_at_10_Pa": [5400.0, 4900.0, 4600.0], "log10_chance_per_collision": {"rev-vdW-DF2": [0.0, 0.0, 0.0], "r²SCAN+rVV10": [0.0, 0.0, 0.0], "optB88-vdW": [0.0, 0.0, 0.0], "RPBE": [-2.1, -2.8, -3.1], "range": [2.1, 2.8, 3.1], "range_without_RPBE": [0.0, 0.0, 0.0]}}}, "in_rev-vdW-DF2": {"apart": {"BH2OC(CF3)(CHC(CF3)(O))*": "B to 1 Ir; H to 1 Ir; C to 1 Ir (×2); O to 1 Ir", "BHOC(CF3)(CHC(CF3)(O))*": "B to 1 Ir; C to 1 Ir (×3); O to 1 Ir", "H*": "H to 2 Ir"}, "along_the_path": {"before": {"eV_against_the_top_on_the_structures_mesh": -0.02, "parting_B1–H3_Å": 1.49, "bonded": "B to 2 Ir; H to 1 Ir; O to 1 Ir (×2); C to 1 Ir (×3)"}, "top": {"eV_against_the_top_on_the_structures_mesh": 0.0, "parting_B1–H3_Å": 1.8, "bonded": "B to 2 Ir; H to 1 Ir; O to 1 Ir (×2); C to 1 Ir (×3)"}, "after": {"eV_against_the_top_on_the_structures_mesh": -0.19, "parting_B1–H3_Å": 2.62, "bonded": "B to 2 Ir; H to 2 Ir; O to 1 Ir (×2); C to 1 Ir (×3)"}}, "at_the_top": {"bonds_to_the_slab_Å": {"B1–Ir(s)": [2.1, 2.3], "H3–Ir(s)": [1.63], "O4–Ir(s)": [2.28], "C5–Ir(s)": [2.15], "C6–Ir(s)": [2.17], "C8–Ir(s)": [2.27], "O9–Ir(s)": [2.05]}, "own_bonds_Å": {"B1–H2": 1.2, "B1–O4": 1.43, "O4–C5": 1.46, "C5–C6": 1.49, "C6–C8": 1.45, "C8–O9": 1.34, "C8–C10": 1.54, "C10–F11": 1.35, "C10–F12": 1.35, "C10–F13": 1.35, "C5–C14": 1.54, "C14–F15": 1.35, "C14–F16": 1.35, "C14–F17": 1.36}, "bader_charge_e": -0.66, "bader_charges_e": {"B1": 1.41, "O4": -1.18, "C5": 0.35, "C6": -0.07, "C8": 0.61, "O9": -0.97, "C10": 1.75, "F11": -0.64, "F12": -0.65, "F13": -0.61, "C14": 1.76, "F15": -0.64, "F16": -0.65, "F17": -0.61}, "work_function_eV": {"clean": 5.53, "with_it": 5.72}, "d_band_centre_of_the_bonded_atoms_when_clean_eV": -2.06, "largest_move_of_a_slab_atom_Å": 0.2, "wavenumbers_cm-1": "296i 49 55 63 68 71 82 113 155 177 209 227 250 276 298 299 359 378 383 430 454 474 497 513 537 550 573 619 638 687 710 731 754 791 885 931 977 995 1002 1066 1079 1087 1102 1129 1169 1191 1259 1386 2040 2562 3043", "structure_Å": "B1 0.00 0.00 1.75; H2 0.86 0.21 2.55; H3 0.06 -1.80 1.65; O4 -1.23 0.68 2.01; C5 -2.53 0.27 1.49; C6 -3.39 1.48 1.41; H7 -4.45 1.27 1.55; C8 -3.04 2.87 1.66; O9 -1.84 3.43 1.85; C10 -4.13 3.68 2.39; F11 -4.10 5.00 2.09; F12 -5.39 3.23 2.17; F13 -3.89 3.57 3.72; C14 -3.11 -0.75 2.49; F15 -2.37 -1.88 2.58; F16 -4.37 -1.10 2.17; F17 -3.15 -0.20 3.74; Ir(s) -0.46 1.43 0.01; Ir(s) 0.06 -1.30 0.10; Ir(s) -2.41 -0.33 -0.58; Ir(s) -3.06 2.36 -0.55; Ir(s) -1.12 4.11 0.06"}}, "notes": ["Whatever has over nine atoms other than H is in a wider cell than the rest. Each energy is taken against its own cell's clean slab.", "No barrier was sought between the gas and its adsorbed state."], "doubts": ["Some of these results are doubtful; see the notes after them."], "notes_on_the_results": {"doubts": ["BH2OC(CF3)(CHC(CF3)(O))* is 0.26 eV higher in rev-vdW-DF2 in the lowest pose found with no bond past the usual limit."]}, "run_times": ["a search for a fragment's poses with the learned potential PET-MAD (137 atoms): 2,145 s on 16 vCPUs (Intel Xeon).", "a search for a step's saddles with the learned potential PET-MAD, 2 runs (137 atoms): 2,151 to 2,902 s each on 16 vCPUs (Intel Xeon).", "rev-vdW-DF2 search for a saddle and its ends in our DFT code, with the learned potential PET-MAD choosing the steps, 3 runs (137 atoms): 2,218 to 4,824 s each on 16 vCPUs (AMD EPYC, Intel Xeon).", "rev-vdW-DF2 relaxation of a slab in our DFT code (120 atoms): 117 s on 16 vCPUs (AMD EPYC).", "rev-vdW-DF2 single point on a slab in our DFT code, with a search for lower electronic states, 3 runs (120 to 137 atoms): 104 to 699 s each on 16 vCPUs (AMD EPYC).", "r²SCAN+rVV10 single point on a slab in our DFT code, with a search for lower electronic states, 2 runs (120 to 137 atoms): 311 to 354 s each on 16 vCPUs (AMD EPYC).", "optB88-vdW single point on a slab in our DFT code, with a search for lower electronic states, 2 runs (120 to 137 atoms): 120 to 267 s each on 16 vCPUs (AMD EPYC, Intel Xeon).", "RPBE single point on a slab in our DFT code, with a search for lower electronic states, 2 runs (120 to 137 atoms): 76 to 98 s each on 16 vCPUs (AMD EPYC).", "searches for saddles and their ends with a learned potential, and not DFT (137 atoms): 39 s on one shared H100.", "rev-vdW-DF2 force constants of an adsorbate by finite differences in our DFT code, 3 runs (137 atoms): 1,884 to 6,405 s each on 16 vCPUs (AMD EPYC, Intel Xeon)."]}